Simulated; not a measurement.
{"formula": "C8H8BrNO4S", "space_group": "P-1", "property": "Bader charges", "method": {"name": "r²SCAN+rVV10, with Bader's analysis of the density", "program": "our DFT code", "known_error": "In our tests on over 100 crystals, our DFT code's and VASP's mean charges of an element differed by 0.01 e in the median, and by about 0.3 e at most, in perchlorates, where our DFT code's match a calculation with all the electrons."}, "notes": ["Sites are numbered by element in the order of the structure's list, and are given only where an element's atoms differ by 0.05 e or more.", "A Bader charge is not an oxidation state: in a salt it's usually smaller, and in an alloy it also counts how the atoms share the space.", "Our own script averages the atoms' charges, and gives any maximum of the density on a bond between two like atoms of a non-metal or metalloid to those atoms.", "The remaining notes are on the crystal's structure and ground state.", "In a crystal of molecules, the gap in r²SCAN+rVV10 was typically 35 to 45% narrower than by G₀W₀ in our tests."], "structure": {"cell": {"a": 4.926, "b": 7.909, "c": 12.54, "alpha": 81.66, "beta": 90.53, "gamma": 82.41}, "sites": [["C", "2i", 0.0646, 0.1935, 0.2529], ["C", "2i", 0.0959, 0.0948, 0.6299], ["C", "2i", 0.1257, 0.886, 0.3033], ["C", "2i", 0.1219, 0.1991, 0.9237], ["C", "2i", 0.1563, 0.7884, 0.6793], ["C", "2i", 0.2059, 0.0326, 0.2436], ["C", "2i", 0.238, 0.9341, 0.6202], ["C", "2i", 0.2362, 0.3509, 0.8614], ["H", "2i", 0.1792, 0.5715, 0.9413], ["H", "2i", 0.2314, 0.7591, 0.2969], ["H", "2i", 0.203, 0.9523, 0.9612], ["H", "2i", 0.2212, 0.3394, 0.7757], ["H", "2i", 0.2669, 0.6624, 0.6733], ["H", "2i", 0.3763, 0.0214, 0.19], ["H", "2i", 0.4108, 0.9212, 0.568], ["H", "2i", 0.4539, 0.3395, 0.8825], ["O", "2i", 0.0953, 0.788, 0.0285], ["O", "2i", 0.2496, 0.4877, 0.2565], ["O", "2i", 0.2781, 0.0538, 0.9188], ["O", "2i", 0.3652, 0.3253, 0.1035], ["N", "2i", 0.1033, 0.5154, 0.8817], ["S", "2i", 0.17, 0.3811, 0.1806], ["Br", "2i", 0.2087, 0.2951, 0.55]], "relaxed_in": "r²SCAN+rVV10", "starting_structure": "a measured one from the Crystallography Open Database"}, "values": {"mean_charges_e": {"C": 0.22, "H": 0.23, "O": -1.32, "N": -1.48, "S": 3.23, "Br": -0.07}, "charges_of_unlike_sites_e": {"C1": -0.2, "C2": -0.12, "C3": 0.01, "C4": 1.69, "C5": 0.0, "C6": -0.01, "C7": 0.02, "C8": 0.41, "H1": 0.49, "H2": 0.12, "H3": 0.66, "H4": 0.1, "H5": 0.1, "H6": 0.13, "H7": 0.08, "H8": 0.12, "O1": -1.26, "O2": -1.39, "O3": -1.23, "O4": -1.39}, "mean_basin_volumes_Å3": {"C": 9.5, "H": 4.9, "O": 16.8, "N": 12.1, "S": 5.4, "Br": 36.6}}, "ground_state": {"method": "r²SCAN+rVV10", "program": "our DFT code", "energy_above_hull_meV_per_atom": 256, "magnetic_order": "none"}, "notes_on_the_results": {"notes": ["The remaining notes are on the crystal's structure and ground state.", "Its volume ends 7% smaller than in the measured structure from which it began. The calculation leaves out thermal and zero-point expansion."]}, "run_times": {"this_property": ["Our DFT code, r²SCAN+rVV10 single point with Bader charges (46 atoms, 96 k-points): 28 s on 16 vCPUs (AMD EPYC)."]}}